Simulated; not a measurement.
{"formula": "Cs3Bi2I6Cl3", "space_group": "P-3m1", "property": "relaxed structure and ground state", "method": {"name": "BEEF-vdW", "program": "VASP 6.6.1", "in_general": "The crystal is relaxed with density functional theory in VASP, a plane-wave PAW code, using BEEF-vdW, a nonlocal van der Waals functional that was trained on molecules, solids and surfaces, with spin. DFT starts from a learned potential's guess (PET-MAD or PET-OMat) where that lies near the starting structure, and from the starting structure too where the guess goes far. A few collinear magnetic orders are tried wherever a moment survives, and the relaxation keeps the starting symmetry unless such an order lowers it. All this is at 0 K, for perfectly ordered crystals, without zero-point energy, spin–orbit coupling or a Hubbard U. VASP gives the energies, forces and stresses, and our own optimiser moves the atoms and the cell, with the stress corrected for the finite cutoff.", "caveats": ["Spin–orbit coupling, which is left out, may narrow this gap. In our tests on 266 insulators with bismuth, pooled over methods from PBE and r²SCAN to hybrids and G₀W₀, it took 0.45 eV off the gap in the median, and up to 1.7."]}, "structure": {"cell": {"a": 8.526, "c": 10.404}, "sites": [["Cs", "1a", 0, 0, 0], ["Cs", "2d", "1/3", "2/3", 0.3046], ["Bi", "2d", "1/3", "2/3", 0.8366], ["I", "6i", 0.1664, 0.8336, 0.6764], ["Cl", "3e", 0.5, 0, 0]], "relaxed_in": "BEEF-vdW", "starting_structure": "a calculated one, made by putting other elements into a structure from the Materials Project or the Crystallography Open Database and relaxing it with the learned potential PET-OMat", "before_relaxation": {"space_group": "P-3m1", "cell": {"a": 8.418, "c": 10.367}, "sites": [["Cs", "1a", 0, 0, 0], ["Cs", "2d", "1/3", "2/3", 0.3162], ["Bi", "2d", "1/3", "2/3", 0.8423], ["I", "6i", 0.1659, 0.8341, 0.679], ["Cl", "3e", 0.5, 0, 0]]}}, "values": {"volume_Å3_per_atom": 46.79, "density_g_per_cm3": 4.27, "formation_energy_eV_per_atom": -1.229, "band_gap_eV": 2.2, "least_direct_gap_eV": 2.25, "magnetic_order": "none"}, "notes_on_the_results": {"notes": ["Relaxed Cs₃Bi₂I₆Cl₃: space group P-3m1, 14 atoms in the primitive cell, 46.79 Å³ per atom, 4.27 g/cm³", "Neighbours: Cs1 has 6 I at 4.17 Å and 6 Cl at 4.26 Å [CsI₆Cl₆ cuboctahedron]. Cs2 has 3 Cl at 4.01 Å and 9 I (6 at 4.27 and 3 at 4.59 Å) [CsCl₃I₉ cuboctahedron]. Bi has 3 I at 2.98 Å and 3 Cl at 2.99 Å. I has 1 Bi at 2.98 Å and 4 Cs (1 at 4.17, 2 at 4.27 and 1 at 4.59 Å). Cl has 2 Bi at 2.99 Å (180° apart) and 4 Cs (2 at 4.01 and 2 at 4.26 Å).", "Formation energy: −1.229 eV per atom, from bcc Cs (space group Im-3m), rhombohedral Bi (space group R-3m), solid I₂ (space group Cmce) and Cl₂ molecules.", "Magnetism: no moments survive from a start with parallel spins.", "Band gap (BEEF-vdW): 2.20 eV, indirect, from A to Γ. The least direct gap is 2.25 eV, at Γ. Spin–orbit coupling, which is left out, may narrow this gap. In our tests on 266 insulators with bismuth, pooled over methods from PBE and r²SCAN to hybrids and G₀W₀, it took 0.45 eV off the gap in the median, and up to 1.7."]}, "run_times": {"this_calculation": ["The learned potential PET-MAD, first guess at the structure, which DFT may not use (14 atoms): 13 s on 4 vCPUs (Intel Xeon).", "VASP, BEEF-vdW single point (14 atoms, 9 k-points, spin-polarised, light settings): 69 s on 16 vCPUs (Intel Xeon).", "The learned potential PET-OMat, finite-difference Hessian to precondition DFT's relaxation, 2 runs (14 atoms): 11 s each on 4 vCPUs (AMD EPYC).", "VASP, BEEF-vdW relaxation, 2 runs (14 atoms): 5.9 min (36 k-points, 3 steps) and 12 min (9 k-points, 5 steps) on 16 vCPUs (AMD EPYC).", "VASP, BEEF-vdW single point with band energies (14 atoms, 18 k-points, bands at 44 k-points): 2.8 min on 16 vCPUs (Intel Xeon).", "Together these used 5.8 vCPU-hours."]}}